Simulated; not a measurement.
{"formula": "Ti2Cr4Si5", "space_group": "Ibam", "property": "magnetic moments under pressure", "method": {"name": "r²SCAN, from cells of slightly less and more volume with the shape and atoms relaxed, at 0 K", "program": "dft", "known_error": "In our tests of r²SCAN on three strongly magnetic metals, the net moment's fall with pressure was within 12% of the measured one in two of them, but three times too small in YFe₂, and in 29 crystals whose d ln m/d ln V was 1 or more, another meta-GGA found no magnetic order in half, and typically differed by a factor of two in the rest."}, "notes": ["r²SCAN can give V, Cr or Mn moments that are too large, or that the real metal lacks, and may then make it far too soft. In one test, on ten metals in which a third or more of the atoms were of those elements and had at least 1 μB, three bulk moduli were 24 to 43% below the measured ones, and the rest within 18%.", "The remaining notes are on the crystal's structure and ground state.", "r²SCAN can give a metal moments that are too large, or that the real one lacks, and can choose the wrong order."], "caution": "The crystal's structure or ground state is in some doubt; see the notes after the results.", "structure": {"cell": {"a": 7.432, "b": 15.727, "c": 4.781}, "sites": [["Ti", "8j", 0.1163, 0.1425, 0], ["Cr", "8g", 0, 0.3086, 0.25], ["Cr", "8j", 0.2466, 0.437, 0], ["Si", "4a", 0, 0, 0.25], ["Si", "8j", 0.0815, 0.5642, 0], ["Si", "8j", 0.2061, 0.787, 0]], "relaxed_in": "r²SCAN", "starting_structure": "a calculated one from the Materials Project"}, "values": {"log_moment_slope_with_log_volume": 6.95, "hydrostatic_bulk_modulus_GPa": 160}, "ground_state": {"method": "r²SCAN", "program": "dft", "energy_above_hull_meV_per_atom": 0, "magnetic_order": "antiferromagnetic"}, "notes_on_the_results": {"notes": ["With 2% less and more volume (steps of 0.02 in ln V), and the shape and atoms relaxed, in the same magnetic order, the pressure changes by +3.40 and −2.99 GPa, which is a bulk modulus of 160 GPa. Each 1% of volume changes a by 0.33%, b by 0.31% and c by 0.37%.", "The integral of the spin density's size, which is 0.55 μB per atom, changes by −14.14% when squeezed and by +13.67% when stretched, so d ln m/d ln V is 6.95.", "The remaining notes are on the crystal's structure and ground state.", "In its magnetic order, a distortion shifts atoms by up to 0.01 Å, which is averaged out in the structure that is given."]}, "run_times": {"this_property": ["r²SCAN relaxation in a fixed cell, 6 runs (44 atoms, 160 k-points, spin-polarised): from 4.7 min (2 steps) to 14 min (5 steps) on 16 vCPUs (Intel Xeon), summing to 57 min."]}}